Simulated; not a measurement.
{"formula": "BaGa2GeSe6", "space_group": "P1", "property": "electric field gradients and quadrupole couplings", "method": {"name": "r²SCAN+rVV10", "program": "dft", "known_error": "In our tests on 74 crystals, 83 quadrupole couplings of various elements lay typically 10% from the measured ones, and within 25% four times in five, though small ones can be far off."}, "notes": ["The gradients are for atoms at rest. Vzz is the tensor's principal value of largest size. A coupling is the size of eQVzz/h, for the isotope's tabulated quadrupole moment Q (Stone, IAEA, INDC(NDS)-0833, 2021). A site's number counts its element's sites in the structure's order.", "The remaining notes are on the crystal's structure and ground state.", "The gap in r²SCAN+rVV10 is typically 20 to 30% too narrow, by our tests."], "caution": "Some of these results are doubtful; see the notes after them.", "structure": {"cell": {"a": 6.482, "b": 6.543, "c": 6.621, "alpha": 99.33, "beta": 102.23, "gamma": 99.08}, "sites": [["Ba", "1a", 0, 0, 0], ["Ga", "1a", 0.5412, 0.394, 0.8313], ["Ga", "1a", 0.806, 0.5329, 0.4162], ["Ge", "1a", 0.389, 0.8206, 0.5576], ["Se", "1a", 0.1259, 0.5893, 0.2783], ["Se", "1a", 0.2496, 0.1347, 0.5843], ["Se", "1a", 0.4455, 0.7372, 0.8956], ["Se", "1a", 0.5755, 0.2554, 0.1467], ["Se", "1a", 0.7219, 0.881, 0.4672], ["Se", "1a", 0.8866, 0.4474, 0.7573]], "relaxed_in": "r²SCAN+rVV10", "starting_structure": "a calculated one from the Materials Project"}, "values": {"sites": {"Ba": {"Vzz_1e21_V_per_m2": 1.27, "asymmetry": 0.78, "isotope": "137Ba", "quadrupole_coupling_size_MHz": 7.23, "highest_NQR_line_MHz": 3.97}, "Ga1": {"Vzz_1e21_V_per_m2": -2.46, "asymmetry": 0.61, "Vzz_axis": "at 25° to its shortest bond (to Se)", "isotope": "69Ga", "quadrupole_coupling_size_MHz": 10.2, "highest_NQR_line_MHz": 5.4}, "Ga2": {"Vzz_1e21_V_per_m2": 2.88, "asymmetry": 0.84, "Vzz_axis": "at 74° to its shortest bond (to Se)", "isotope": "69Ga", "quadrupole_coupling_size_MHz": 11.9, "highest_NQR_line_MHz": 6.62}, "Ge": {"Vzz_1e21_V_per_m2": 1.03, "asymmetry": 0.54, "isotope": "73Ge", "quadrupole_coupling_size_MHz": 4.88, "highest_NQR_line_MHz": 0.794}, "Se1": {"Vzz_1e21_V_per_m2": 29.0, "asymmetry": 0.97}, "Se2": {"Vzz_1e21_V_per_m2": -29.2, "asymmetry": 0.87}, "Se3": {"Vzz_1e21_V_per_m2": -30.0, "asymmetry": 0.82}, "Se4": {"Vzz_1e21_V_per_m2": -22.6, "asymmetry": 0.68}, "Se5": {"Vzz_1e21_V_per_m2": -29.8, "asymmetry": 0.89}, "Se6": {"Vzz_1e21_V_per_m2": -24.0, "asymmetry": 0.42}}}, "ground_state": {"method": "r²SCAN+rVV10", "program": "dft", "energy_above_hull_meV_per_atom": 0, "magnetic_order": "none"}, "notes_on_the_results": {"notes": ["By Löwdin's projections, Ga1's p orbital along the axis of Vzz holds 0.61 electrons, and the two across it 0.59 each on average; Ga2's p orbital along the axis of Vzz holds 0.57 electrons, and the two across it 0.60 each on average. These counts move charge from anions to cations, so they compare only between sites with like neighbours, and to about 0.03 electron. In our tests an imbalance of under 0.2 electron followed the gradient poorly.", "Where the asymmetry is near 1, Vzz's sign and axis say little."]}, "run_times": {"this_property": ["r²SCAN+rVV10 single point with electric field gradients (10 atoms, 168 k-points): 23 s on 16 vCPUs (AMD EPYC).", "r²SCAN+rVV10 single point (10 atoms, 168 k-points): 31 s on 16 vCPUs (AMD EPYC).", "Together these used 14 vCPU-minutes."]}}